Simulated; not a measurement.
{"formula": "SrCuTeO5", "space_group": "C2/c", "property": "magnetic ground state among collinear orders", "method": {"name": "r²SCAN+U (U = 3 eV on Cu)", "program": "dft", "known_error": "It can choose the wrong order, or give one to a crystal that really has none, and on three antiferromagnets of divalent Cu in our tests, r²SCAN with a U made the strongest coupling 1.3 to 1.9 times the measured one. Its competing phases and elements may have used any of our builds. Put on one zero, their energies agreed within 0.13 meV per atom in nine of ten, but about one magnetic run in fifty ended in another state."}, "notes": ["The moments are spins alone, and a site's is that within a sphere whose radius is about 0.4 of its atom's shortest bond.", "A label such as O2 counts that element's sites, in the structure's order.", "The values with spin–orbit coupling rest on a further run, with no atom moved and the spins started along c. All the others leave it out.", "In our tests on ten oxides and oxychlorides of divalent Cu, the gap in r²SCAN with a U missed measured ones by 0.4 eV on average, and was from 1.0 too narrow to 0.4 too wide."], "caution": "Some of these results are doubtful; see the notes after them.", "structure": {"cell": {"a": 6.334, "b": 9.511, "c": 7.351, "beta": 109.06}, "sites": [["Sr", "4e", 0, 0.3338, 0.25], ["Cu", "4e", 0, 0.6806, 0.25], ["Te", "4a", 0, 0, 0], ["O", "4e", 0, 0.069, 0.25], ["O", "8f", 0.0781, 0.1901, 0.5814], ["O", "8f", 0.1891, 0.4557, 0.9382]], "relaxed_in": "r²SCAN+U (U = 3 eV on Cu)", "starting_structure": "a calculated one from the Alexandria database"}, "values": {"magnetic_order": "antiferromagnetic", "kind_of_order_is_decided_in_this_method": true, "net_moment_μB_per_formula_unit": 0.0, "site_moments_μB": {"Cu": [0.71, -0.71], "O2": [0.07, -0.07]}, "with_spin_orbit": {"sizes_of_spin_moments_μB": {"Cu": 0.7}}, "without_it_on_the_same_k_points": {"sizes_of_spin_moments_μB": {"Cu": 0.71}}, "list_of_orders": [{"order": "the ground state's order (spins opposed in none of the Cu–Cu pairs at 4.20 Å and all at 5.03 Å)", "energy_meV_per_magnetic_atom": -3.8}, {"order": "spins opposed in all of the Cu–Cu pairs at 4.20 Å and none at 5.03 Å", "energy_meV_per_magnetic_atom": -3.6}, {"order": "spins opposed in half of the Cu–Cu pairs at 4.20 Å and half at 5.03 Å", "energy_meV_per_magnetic_atom": -3.3}, {"order": "spins opposed in none of the Cu–Cu pairs at 4.20 Å and half at 5.03 Å", "energy_meV_per_magnetic_atom": -2.5}, {"order": "parallel spins", "energy_meV_per_magnetic_atom": 0}]}, "ground_state": {"method": "r²SCAN+U", "program": "dft", "energy_above_hull_meV_per_atom": 44}, "notes_on_the_results": {"notes": ["By their coarse meshes of k-points, the list's energies can be several meV off.", "Spins are parallel out to 4.20 Å, and opposed in all of the Cu–Cu pairs at 5.03 Å and in all at 5.71 Å. The spins form alternating (1 0 −1) layers, 2.8 Å apart.", "This is the lowest state found from 11 collinear starts. The list's distances and energies, per Cu, are from rougher runs with fewer k-points, on the structure relaxed from parallel spins. With the full k-points, and relaxed only where that promised a gain, this state lies 3.7 meV per Cu below parallel spins. Relaxing this order promised next to no gain, so its structure is the one to which the parallel start relaxed. The list leaves out further states, from −2.2 up.", "The electrons with a U may settle in several states, and this is the lowest that a search found in this cell."]}}